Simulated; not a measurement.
{"formula": "WNiRhPt3", "space_group": "Cmcm", "property": "Bader charges", "method": {"name": "r²SCAN, with Bader's analysis of the density", "program": "our DFT code", "known_error": "In our tests on over 100 crystals, our DFT code's and VASP's mean charges of an element differed by 0.01 e in the median, and by about 0.3 e at most, in perchlorates, where our DFT code's match a calculation with all the electrons."}, "notes": ["Sites are numbered by element in the order of the structure's list, and are given only where an element's atoms differ by 0.05 e or more.", "A Bader charge is not an oxidation state: in a salt it's usually smaller, and in an alloy it also counts how the atoms share the space.", "Our own script averages the atoms' charges, and gives any maximum of the density on a bond between two like atoms of a non-metal or metalloid to those atoms.", "Electrons between the atoms, as in an electride, count as an atom's unless the density has a maximum there.", "The values leave out spin–orbit coupling.", "The remaining notes are on the crystal's structure and ground state.", "r²SCAN can give a metal moments that are too large, or that the real one lacks, and can choose the wrong order."], "structure": {"cell": {"a": 2.749, "b": 14.131, "c": 8.888}, "sites": [["W", "4a", 0, 0, 0], ["Ni", "4c", 0, 0.218, 0.25], ["Rh", "4c", 0, 0.5531, 0.25], ["Pt", "4c", 0, 0.8826, 0.25], ["Pt", "8f", 0, 0.3344, 0.5102]], "relaxed_in": "r²SCAN", "starting_structure": "a calculated one from the Alexandria database"}, "values": {"mean_charges_e": {"W": 1.12, "Ni": 0.4, "Rh": -0.26, "Pt": -0.42}, "charges_of_unlike_sites_e": {"Pt1": -0.37, "Pt2": -0.45}, "mean_basin_volumes_Å3": {"W": 12.9, "Ni": 10.4, "Rh": 14.3, "Pt": 16.2}}, "ground_state": {"method": "r²SCAN", "program": "our DFT code", "energy_above_hull_meV_per_atom": 92, "magnetic_order": "antiferromagnetic"}, "run_times": {"this_property": ["Our DFT code, r²SCAN single point with Bader charges (12 atoms, 648 k-points, spin-polarised): 2.9 min on 16 vCPUs (Intel Xeon)."]}}